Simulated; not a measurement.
{"formula": "Ca2YPd2", "space_group": "P4/mbm", "property": "Bader charges", "method": {"name": "r²SCAN, with Bader's analysis of the density", "program": "our DFT code", "known_error": "In our tests on over 100 crystals, our DFT code's and VASP's mean charges of an element differed by 0.01 e in the median, and by about 0.3 e at most, in perchlorates, where our DFT code's match a calculation with all the electrons."}, "notes": ["A Bader charge is not an oxidation state: in a salt it's usually smaller, and in an alloy it also counts how the atoms share the space.", "Our own script averages the atoms' charges, and gives any maximum of the density on a bond between two like atoms of a non-metal or metalloid to those atoms.", "Electrons between the atoms, as in an electride, count as an atom's unless the density has a maximum there."], "values": {"mean_charges_e": {"Ca": 1.3, "Y": 0.89, "Pd": -1.74}, "mean_basin_volumes_Å3": {"Ca": 15.0, "Y": 26.4, "Pd": 33.9}}, "structure": {"cell": {"a": 7.491, "c": 4.426}, "sites": [["Ca", "4g", 0.1642, 0.6642, 0], ["Y", "2b", 0, 0, 0.5], ["Pd", "4h", 0.3685, 0.8685, 0.5]], "relaxed_in": "r²SCAN", "starting_structure": "a calculated one from the Open Quantum Materials Database"}, "ground_state": {"method": "r²SCAN", "program": "our DFT code", "energy_above_hull_meV_per_atom": 83, "magnetic_order": "none"}, "run_times": {"this_property": ["Our DFT code, r²SCAN single point with Bader charges (10 atoms, 350 k-points): 40 s on 4 vCPUs (Intel Xeon)."]}}